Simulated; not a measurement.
{"material": "amorphous Sb₂₁S₆₅Te₁₄", "nominal_atomic_percent": {"S": 65.0, "Sb": 21.0, "Te": 14.0}, "how_its_cells_were_made": "A learned potential (a NEP) cooled 6 melts of about 100 atoms (starting temperature 1200 K) at 0.7 K/ps, under 0.3 GPa, and another, PET-MAD, annealed them. VASP, in r²SCAN+rVV10 without spin, then relaxed each glass's atoms and volume at 0 K. The melts were cooled under a load, which was chosen to bring six trial glasses near their measured densities. So fast a quench leaves more disorder than a real glass has, and the composition may really crystallise or unmix.", "cell": "Number 2 of 6. One cell's values scatter about the glass's.", "atoms_in_the_cell": {"S": 67, "Sb": 22, "Te": 14}, "structure": {"method": "A learned potential's quench, last relaxed in r²SCAN+rVV10 by our DFT code.", "cubic_cell_side_angstrom": 14.235, "positions_angstrom": {"S": [[12.12, 12.58, 5.24], [4.8, 0.28, 13.12], [13.43, 12.13, 9.84], [7.57, 11.36, 13.04], [8.13, 3.68, 3.3], [1.74, 3.28, 7.51], [1.5, 2.14, 13.0], [7.8, 9.15, 4.09], [6.19, 9.22, 6.86], [9.52, 8.09, 4.49], [10.08, 5.47, 12.08], [0.85, 9.24, 8.04], [7.61, 7.47, 13.26], [7.31, 2.83, 6.73], [6.25, 3.02, 3.41], [9.86, 6.75, 2.95], [2.84, 13.04, 3.54], [3.28, 5.02, 4.15], [5.98, 4.22, 14.06], [5.83, 12.15, 5.01], [8.41, 10.76, 9.52], [4.61, 4.52, 9.34], [0.32, 13.29, 12.92], [10.82, 11.3, 4.38], [4.93, 1.21, 8.3], [6.24, 13.36, 1.98], [13.51, 4.46, 4.65], [3.58, 6.96, 7.04], [3.99, 7.29, 12.66], [6.47, 6.01, 5.82], [9.3, 14.07, 7.32], [9.36, 7.97, 7.77], [3.18, 10.4, 5.72], [10.78, 3.08, 7.75], [0.75, 2.96, 4.32], [12.43, 7.67, 6.12], [11.19, 0.73, 10.38], [2.55, 13.74, 10.31], [0.95, 12.91, 6.72], [6.87, 13.83, 10.28], [1.17, 7.88, 4.6], [2.39, 5.0, 0.98], [2.85, 11.79, 9.74], [10.31, 9.55, 0.37], [13.48, 4.23, 9.98], [3.85, 1.92, 1.79], [9.62, 2.27, 13.94], [8.11, 10.36, 2.5], [13.86, 5.6, 3.02], [3.7, 1.31, 5.26], [11.21, 9.11, 12.83], [10.95, 0.77, 3.16], [12.17, 6.59, 0.12], [6.09, 6.61, 2.24], [13.03, 10.17, 12.84], [8.86, 5.37, 10.4], [1.71, 6.61, 9.91], [2.85, 8.7, 1.59], [0.13, 1.29, 5.19], [12.35, 12.68, 1.41], [10.76, 2.04, 4.73], [0.02, 1.42, 1.63], [12.31, 7.89, 9.85], [6.33, 8.0, 10.02], [1.07, 12.23, 3.23], [3.89, 10.97, 13.13], [13.87, 9.8, 0.42]], "Sb": [[12.83, 0.32, 14.17], [6.13, 6.24, 11.72], [7.0, 14.08, 4.2], [11.7, 8.17, 1.98], [3.89, 9.25, 7.88], [8.79, 1.93, 8.59], [4.82, 8.89, 0.03], [2.68, 0.41, 0.15], [13.77, 6.36, 11.12], [8.79, 8.19, 10.14], [0.14, 0.03, 10.66], [4.67, 4.62, 2.06], [0.68, 10.48, 5.91], [13.36, 14.0, 3.31], [1.87, 4.14, 9.85], [11.51, 0.89, 6.79], [3.63, 7.39, 4.56], [6.42, 11.51, 10.77], [6.06, 1.29, 0.73], [7.82, 5.65, 0.72], [11.33, 6.54, 8.03], [0.51, 7.04, 6.86]], "Te": [[6.99, 11.43, 7.26], [8.33, 4.78, 5.71], [12.69, 4.44, 1.14], [2.26, 10.27, 11.52], [2.72, 4.23, 13.01], [9.47, 12.73, 12.81], [3.3, 13.16, 6.08], [11.17, 3.36, 12.45], [8.21, 0.91, 12.29], [0.99, 7.7, 0.42], [4.11, 3.07, 6.98], [9.23, 12.59, 2.95], [11.06, 12.76, 9.74], [5.14, 2.42, 10.44]]}}, "density": {"method": "The volume that VASP's r²SCAN+rVV10 gave after the learned potential's quench.", "known_error": "It was about 4% under the measured density in 32 chalcogenide glasses and films.", "g_per_cm3": 3.81}, "thermal_conductivity": {"method": "Calculated by the harmonic theory of Allen and Feldman, in r²SCAN+rVV10 without spin, by our plane-wave PAW DFT code. That relaxed the cell's atoms again at its volume, to 0.003 eV/Å, and found its force constants by perturbation theory, at 300 eV and Γ. They were interpolated to 4×4×4 wavevectors. The long-ranged forces of the Born charges are left out in this cell, where the filled and empty levels at that k-point, which may be a defect's, lie within 0.5 eV, and the levels there are smeared by 0.05 eV. A mode's diffusivity sums its couplings to the others by the heat flux, and we gave that sum's delta function a Gaussian's standard deviation of 0.47 meV, which is four spacings of the lower half of the modes. The modes have Bose–Einstein statistics, and the structure is frozen at every temperature. Anharmonicity, the long free paths of sound waves, any electrons' heat and a film's interfaces are left out.", "known_error": "It usually reads low, and it failed its check on changes. For about 35 chalcogenide glasses and films at room temperature, it gave a median of about 0.75 of the measured value, and 0.6 to 1.15 for eight in ten. Most bulk selenides read about 0.7, as did Ge₂Sb₂Te₅, the best-measured film, while one laboratory's films and two Te-rich glasses mostly read high. It followed the changes among bulk Ge–Ga–Se glasses, but among like tellurides it did worse than assuming none. Other temperatures are unchecked, and many such glasses soften or crystallise below 600 K.", "at_300_k_w_per_m_k": 0.16, "along_x_y_and_z_at_300_k_w_per_m_k": [0.171, 0.164, 0.144], "by_temperature_w_per_m_k": {"100 K": 0.136, "150 K": 0.149, "200 K": 0.155, "250 K": 0.158, "300 K": 0.16, "400 K": 0.162, "500 K": 0.163, "600 K": 0.164}}, "run_times": ["r²SCAN+rVV10 relaxation, perturbation theory and Allen–Feldman sums in our DFT code (103 atoms): 616 s on 16 vCPUs (AMD EPYC)."]}